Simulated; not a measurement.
{"formula": "La4Ru2Pd", "space_group": "Fdd2", "property": "electric field gradients and quadrupole couplings", "method": {"name": "r²SCAN", "program": "our DFT code", "known_error": "In our tests on 74 crystals, 83 quadrupole couplings of various elements lay typically 10% from the measured ones, and within 25% four times in five, though small ones can be far off."}, "notes": ["The gradients are for atoms at rest. Vzz is the tensor's principal value of largest size. A coupling is the size of eQVzz/h, for the isotope's tabulated quadrupole moment Q (Stone, IAEA, INDC(NDS)-0833, 2021). A site's number counts its element's sites in the structure's order.", "The gradient at Pd is what is left of large parts that cancel. In our repeats of gradients over 0.3 × 10²¹ V/m² that passed our other checks, our DFT code's and VASP's sizes differed by over a quarter at 3 of 36 sites of Pd and 12 of 55 of Pt."], "caution": "Some of these results are doubtful; see the notes after them.", "values": {"sites": {"La1": {"Vzz_1e21_V_per_m2": 13.5, "asymmetry": 0.22, "Vzz_axis": "towards a neighbouring Ru", "isotope": "139La", "quadrupole_coupling_size_MHz": 67.5, "highest_NQR_line_MHz": 14.4}, "La2": {"Vzz_1e21_V_per_m2": 14.8, "asymmetry": 0.56, "Vzz_axis": "towards a neighbouring Ru", "isotope": "139La", "quadrupole_coupling_size_MHz": 73.9, "highest_NQR_line_MHz": 15.3}, "Ru": {"Vzz_1e21_V_per_m2": -10.5, "asymmetry": 0.29, "isotope": "101Ru", "quadrupole_coupling_size_MHz": 117, "highest_NQR_line_MHz": 34.6}, "Pd": {"Vzz_1e21_V_per_m2": -6.5, "asymmetry": 0.71, "isotope": "105Pd", "quadrupole_coupling_size_MHz": 104, "highest_NQR_line_MHz": 28.8}}}, "structure": {"cell": {"a": 12.971, "b": 13.01, "c": 8.799}, "sites": [["La", "16b", 0.0747, 0.1175, 0], ["La", "16b", 0.12, 0.1901, 0.5902], ["Ru", "16b", 0.0639, 0.2121, 0.3205], ["Pd", "8a", 0, 0, 0.6536]], "relaxed_in": "r²SCAN", "starting_structure": "a calculated one from the Alexandria database"}, "ground_state": {"method": "r²SCAN", "program": "our DFT code", "energy_above_hull_meV_per_atom": 32, "magnetic_order": "none"}, "notes_on_the_results": {"notes": ["At Ru and Pd, a coarser mesh of k-points may change the gradient by up to a quarter, or by 0.04 × 10²¹ V/m² where it is small.", "The remaining notes are on the crystal's structure and ground state.", "The crystal's relaxation began in space group Cc with 14 atoms in the primitive cell, and ended within 0.03 Å of the higher symmetry of space group Fdd2."]}, "run_times": {"this_property": ["Our DFT code, r²SCAN single point with electric field gradients, 2 runs (14 atoms): 34 s (256 k-points) and 72 s (8×8×8 k-mesh) on 16 vCPUs (AMD EPYC)."]}}